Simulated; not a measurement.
{"formula": "CsGaZrBr6", "space_group": "P-31c", "property": "spin–orbit splittings at the band edges", "method": {"name": "r²SCAN with spin–orbit coupling", "program": "dft", "known_error": "In our tests on 11 semiconductors with no atom heavier than tellurium, r²SCAN's split-off energies were typically 5% under the measured ones (in Carrier and Wei, arXiv:cond-mat/0403409), while its gaps are usually too narrow, and its spin splittings have had only one test against measurement (Sakano et al., arXiv:1205.3005)."}, "notes": ["The bands, and so the gap, were made self-consistent with spin–orbit coupling, with no atom moved.", "The crystal has an inversion, which with time reversal keeps every level twofold, so no band's spins are split.", "Coordinates of k are in the reciprocal axes of the conventional cell.", "The remaining notes are on the crystal's structure and ground state.", "The gap of a halide in r²SCAN+rVV10 is typically 25 to 35% too narrow, by our tests."], "values": {"r²SCAN_gap_without_the_coupling_eV": 2.32, "r²SCAN_gap_with_the_coupling_eV": 2.24, "valence_top_at": "near k = (0.67, −0.33, 0.33)", "conduction_bottom_at": "near k = (0.17, 0.17, 0.04)", "valence_spin_splitting_meV": 0, "valence_spin_splitting_coefficient_α_eV_Å": 0, "conduction_spin_splitting_meV": 0, "conduction_spin_splitting_coefficient_α_eV_Å": 0}, "structure": {"cell": {"a": 7.474, "c": 14.992}, "sites": [["Cs", "2b", 0, 0, 0], ["Ga", "2c", "1/3", "2/3", 0.25], ["Zr", "2d", "2/3", "1/3", 0.25], ["Br", "12i", 0.0379, 0.3876, 0.6482]], "relaxed_in": "r²SCAN+rVV10", "starting_structure": "a calculated one from the Alexandria database"}, "ground_state": {"method": "r²SCAN+rVV10", "program": "dft", "energy_above_hull_meV_per_atom": 92, "magnetic_order": "none"}, "notes_on_the_results": {"notes": ["Without the coupling, neither edge is a threefold level that lies clear of the other bands, so no split-off energy is given."]}, "run_times": {"this_property": ["r²SCAN single point, 2 runs (18 atoms): 10 s (18 k-points) and 25 s (75 k-points) on 4 vCPUs.", "r²SCAN single point with band energies, 2 runs (18 atoms, 18 k-points): 6 s (bands at 36 k-points) and 26 s (bands at 31 k-points) on 16 vCPUs.", "r²SCAN+SOC single point with band energies (18 atoms, 18 k-points, with a search for the band edges over many further k-points): 37 s on 16 vCPUs (Intel Xeon).", "Together these used 21 vCPU-minutes."]}}